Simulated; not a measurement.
{"formula": "Cs2CaPuCl6", "space_group": "Fm-3m", "property": "magnetic ordering temperature, exchange couplings and magnons", "method": {"name": "r²SCAN+U (U = 1 eV on Pu) fit to collinear orders' energies, with a classical Monte Carlo", "program": "The DFT code and UppASD 6.0.2", "known_error": "Our tests had too few crystals with such spins to give its error."}, "notes": ["These values belong to the calculated collinear order, which may well not be the real one, and another order would have others.", "The couplings are from the energies of collinear orders, with the relaxed crystal held. 8 runs were made, in cells of up to 40 atoms. The k-meshes have 16 to 36 points. The order's distortion, which is averaged out of the structure, is left out of these runs too. It lowers the calculated order, so the model can understate that order's stability and its ordering temperature.", "The Curie–Weiss temperature is much rougher than an ordering temperature, and can have the wrong sign where couplings compete.", "With the same couplings, quantum spins S would have mean-field and Curie–Weiss temperatures (S + 1)/S times as large as these classical ones.", "With a U the couplings and magnons may still be too strong. Classical spins order too low, which can hide that in the temperature.", "The remaining notes are on the crystal's structure and ground state.", "In our tests, r²SCAN+U put plutonium's dihalides, Pu₂Cl₅ and Pu₂Br₅ 40 to 110 meV per atom below mixtures of the metal and the trihalide. That is doubtful, since a study of the phase diagram of Pu and PuCl₃ found no lower chloride (Los Alamos report LADC-5728).", "The ground state's two gaps alone don't show whether spin–orbit coupling has inverted the bands.", "With spin–orbit coupling a gap in r²SCAN+U is usually too narrow, unless the bands are inverted, so it needn't be nearer the real one than the gap without.", "r²SCAN+U can choose the wrong magnetic order, or give one to a crystal that really has none."], "caution": "The crystal's structure or ground state is in some doubt; see the notes after the results.", "values": {"curie_temperature_K": null}, "structure": {"cell": {"a": 11.068}, "sites": [["Cs", "8c", 0.25, 0.25, 0.25], ["Ca", "4a", 0, 0, 0], ["Pu", "4b", 0.5, 0.5, 0.5], ["Cl", "24e", 0.244, 0, 0]], "relaxed_in": "r²SCAN+U (U = 1 eV on Pu)", "starting_structure": "a calculated one from the Alexandria database"}, "ground_state": {"method": "r²SCAN+U", "program": "dft", "energy_above_hull_meV_per_atom": 6, "magnetic_order": "ferromagnetic", "kind_of_order_is_decided_in_this_method": false}, "notes_on_the_results": {"notes": ["Because of the f moments of Pu, none of the figures below is given as a value.", "They are fitted to E = −Σ J e·e over pairs of unit vectors, so a positive J favours parallel spins. There is 1 coupling, out to 7.8 Å, which takes in those of longer bonds. The fit misses the energies by 0.04 meV per spin, where those energies span 0.70 meV per spin. So large a misfit could hide weak couplings that matter, so the results are rough. The spins are Pu 6.0 μB, by the orders' net moments. Spin–orbit coupling is left out, and the functional describes the f moments of Pu badly, so what follows may be far from the truth.", "The chief couplings in meV, each with the first atom's number of such neighbours: Pu–Pu +0.09 (12 at 7.83 Å).", "All of one atom's couplings add up to: Pu +1.04 meV.", "In the model this order is stable against every small turn, so no spiral, canting or other order lies lower.", "In a classical Monte Carlo (UppASD) it orders at 3.2 K, against 4.0 K in mean field. The Curie–Weiss temperature is +4.0 K for these classical spins.", "Magnons, by UppASD's linear spin-wave theory without anisotropy: their band is 0.46 meV wide, and the stiffness D of ħω = Dq² is 3.5 meV Å². That is an exchange stiffness A of 0.02 pJ/m.", "The remaining notes are on the crystal's structure and ground state.", "The lowest calculated mixture of competing phases rests on the fitted energy of Pu, with which that metal's compounds can be off by 1 eV for each of its atoms. Alloys and other metal-rich compounds of Pu are left out in r²SCAN+U, and one of them might lower the mixture.", "The ground state's moments on plutonium are the spins alone, without the orbital moments that spin–orbit coupling brings. The real moments on plutonium, and their order, may be quite different, or they may vanish.", "The magnetic order is undecided, since the lowest states are too close to rank with confidence. The spins lie 7.8 Å or more apart and hardly couple, so they would be paramagnetic at all but the lowest temperatures.", "The gap depends on the order: in r²SCAN+U and on the same k-points, another state, with opposed spins and no net moment, has a gap that is 0.06 eV wider.", "An order of the f orbitals strains the crystal by up to 0.3% and shifts atoms by up to 0.02 Å, which is averaged out in the structure that is given."]}, "run_times": {"this_property": ["r²SCAN+U single point, 4 runs (20 atoms, spin-polarised): from 51 s to 90 s (both of those: 32 k-points) on 4 vCPUs (AMD EPYC), summing to 4.8 min.", "r²SCAN+U single point, 4 runs (40 atoms, 16 k-points, spin-polarised): 41 s to 2.4 min each on 16 vCPUs, summing to 5.0 min.", "UppASD, classical Heisenberg Monte Carlo temperature scan with the model's ground state and spin waves (1 spin and 6 couplings per cell, supercells of some thousands of spins): 22 s on 16 vCPUs (AMD EPYC).", "Together these used 1.7 vCPU-hours."]}}